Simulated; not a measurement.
{"formula": "Ca2Ni3PtSi4", "space_group": "P-4m2", "property": "optical response and colour of a metal", "method": {"name": "r²SCAN", "program": "dft", "known_error": "In our tests on 21 metals, its reflectance near 633 nm missed the measured one by 4 percentage points in the median, but by 19 to 28 in copper, TiN and AuAl₂, and in an earlier test by 38 in VN."}, "notes": ["The spectrum is that of independent particles, without local fields or spin–orbit coupling. The free electrons' damping isn't calculated, but taken as 0.1 eV. The transitions between bands are smeared by 0.1 eV, and their lifetimes, which would smooth peaks and dips, are left out.", "A reflectance is a flat surface's at normal incidence, and the colour is that of its mirror reflection in daylight. They and ε are means over polarisations. The film is free-standing and has that mean ε, and the sunlight is AM1.5G. The sphere is far smaller than the wavelength, and a value for a range is a mean over photon energy.", "The lowest plasmon is taken as the first energy at which ε₁ rises through zero with an ε₂ under 2, or under 5 if that zero is sharp. The strongest peak of energy loss can lie far higher. Over 8 eV ε₁ often grazes zero, so the plasmon can be many eV wide, and another zero could have counted. Its energy hasn't been tested against measurement."], "structure": {"cell": {"a": 3.973, "c": 9.766}, "sites": [["Ca", "2g", 0, 0.5, 0.2583], ["Ni", "1a", 0, 0, 0], ["Ni", "2g", 0, 0.5, 0.624], ["Pt", "1b", 0.5, 0.5, 0], ["Si", "1c", 0.5, 0.5, 0.5], ["Si", "1d", 0, 0, 0.5], ["Si", "2g", 0, 0.5, 0.8621]], "relaxed_in": "r²SCAN", "starting_structure": "a calculated one from the Alexandria database"}, "values": {"unscreened_plasma_energy_of_free_electrons_eV": 4.59, "least_unscreened_plasma_energy_over_polarisations_eV": 2.43, "polarisation_of_plasmon_and_onset": "across c", "lowest_plasmon_eV": 17.03, "interband_onset_eV": null, "reflectance_percent": {"450 nm": 45, "550 nm": 53, "633 nm": 58, "650 nm": 59}, "permittivity_at_633_nm": {"ε1": -5.6, "ε2": 13}, "interband_ε2": {"0.5 eV": 88, "0.75 eV": 60, "1 eV": 38, "1.25 eV": 22, "1.5 eV": 15, "2 eV": 12, "3 eV": 8.1, "5 eV": 6.3}, "plasmonic_quality_−ε1/ε2_at_633_nm": 0.45, "colour_CIELAB": {"L*": 79, "a*": 1, "b*": 9, "C*": 9}, "sunlight_absorbed_by_an_opaque_piece_percent": 36, "daylight_through_a_10_nm_film_percent": 36, "width_of_hyperbolic_range_eV": 0.0, "absorption_of_a_small_sphere_in_water_um2_per_um3": {"400 to 700 nm": 26, "700 to 1350 nm": 5.6}, "mean_interband_ε2_from_800_to_2500_nm": 41}, "ground_state": {"method": "r²SCAN", "program": "dft", "energy_above_hull_meV_per_atom": 12, "magnetic_order": "none"}, "notes_on_the_results": {"notes": ["The free electrons' plasma energy is 4.59 eV (5.4 across c and 2.4 along c). The plasmon is given for light polarised across c, where the crystal conducts best. That polarisation's ε₁ first rises through zero at 4.17 eV, but with an ε₂ of 6.2 that is too damped to count as a plasmon. The lowest zero that is sharp, or has little loss, is the plasmon at 17.03 eV.", "Up to 8 eV, the mean ε₂ of the transitions between bands has a local peak of 7.3 at 5.3 eV. For light polarised across c, the ε₂ of the transitions between bands is already over 1 at 0.3 eV, the lowest energy that is looked at, so no onset is given. A clear window, in which it stays under 1 just above the plasmon, is looked for only where the plasmon lies under 5 eV.", "At 633 nm, by axis, ε is −3.8 + 14i across c and −9.4 + 11i along c. Depending on the polarisation, it reflects 54% across c and 66% along c, a contrast of 12 points.", "The absorption of a small sphere of it in water has no strong, clear peak between 0.5 and 5 eV. The sphere's plasmon needs ε₁ near −3.5 and a small ε₂.", "From 3.23 eV to 4.16 eV, ε₁ is negative for one polarisation and positive for another, and that is the widest of several such stretches. But to count as hyperbolic it has to be larger in size than ε₂ in both, and no such range is 0.05 eV wide. Within that stretch it comes nearest at 3.32 eV, where ε is −1.1 + 8.3i across c and 0.65 + 5.0i along c."]}, "run_times": {"this_property": ["r²SCAN single point with independent-particle optics (10 atoms, 384 k-points, 192-point k-mesh for the optics, 134 bands, k·p interpolation between the k-points): 76 s on 4 vCPUs (AMD EPYC)."]}}